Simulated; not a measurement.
{"material": "ZrS₃ on In₂Se₃-oct", "family": "stacked monolayers of unlike semiconductors", "design": {"first": "In2Se3-oct", "second": "ZrS3"}, "what": "The band offsets of one monolayer on another. The barrier for an electron is the second sheet's conduction edge less the first's, and for a hole the first's valence edge less the second's. Where a sheet's two faces are of different elements, the one named last faces the other sheet. A polar sheet's free structure may be given either way up. No sheet's stability was tested. Structures are Cartesian, in Å.", "method": "Each free sheet is relaxed in r²SCAN+rVV10 within its structure type, after a rough relaxation in PBEsol. Its band edges against the vacuum are HSE06's, with r²SCAN's shift by spin–orbit coupling. A slightly strained common cell, relaxed in r²SCAN+rVV10, adds the dipole that joining makes. It stands for a twisted or incommensurate stack, on which the spacing and binding depend. The sheets' mixing of states and screening of each other are left out, as are excitons, and an alloy is one ordered cell. All is in VASP, without spin polarisation.", "check_against_measurements": {"summary": "No barrier for electrons was scored against a measurement in this family. Five between dichalcogenides of Mo, W or Pt were missed by 0.07 eV on average (Baranowski 2017, Li 2021, Catanzaro 2023, Zhao 2024, Zhang 2025). The one that was found for another sheet, from MoS₂ into BN, is converted from two measurements for holes that disagree (Xing 2020, Huberich 2026), and the calculation is 1.3 eV under their mean. The barrier for holes failed its check, mostly through doubtful measurements that it missed by up to 2.8 eV, as from WSe₂ into SnS₂ (Zribi 2019). It was 0.4 to 0.5 eV too small into BN from three dichalcogenides (Ulstrup 2019, Sushko 2020, Magorrian 2022), and 0.4 too large from MoSe₂ into PbI₂ (Xiao 2020). From WS₂ into GaS it is 0.97 eV, against 0.58 for stoichiometric GaS and 0.92 for a sulphur-poor film (Lu 2021). The least change below is a guess from those misses. No binding energy was checked.", "properties": {"barrier for electrons": {"bar": "unchecked", "least_change_taken_as_resolved": "0.6 eV"}}, "failed": {"barrier for holes": "an error in a change of 1.12 eV, against a bar of 0.35 and 1.07 for predicting no change, mostly through three doubtful measurements among nine"}}, "caution": "Some of these results are doubtful; see the notes after them.", "first": {"name": "In2Se3-oct", "formula": "In2Se3", "structure_type": "the polar α form, whose octahedral In is nearer the other sheet for oct, and whose tetrahedral In for tet", "edges_against_the_facing_vacuum_eV": {"r2SCAN": {"valence": -6.705, "conduction": -5.499}, "HSE06": {"valence": -6.989, "conduction": -5.432}, "HSE06_with_spin_orbit_shift": {"valence": -6.934, "conduction": -5.43}}, "edges_in_this_cell's_zone": ["Γ", "Γ"], "gap_eV": 1.504, "least_direct_gap_eV": 1.504, "vacuum_rise_from_far_to_facing_side_eV": 1.433, "before_relaxing": {"symbols": ["Se", "In", "Se", "In", "Se"], "cell": [[4.0348, 0.0, 0.0], [-2.0174, 3.494239, 0.0], [0.0, 0.0, 20.217328]], "positions": [[0.0, 0.0, 7.0], [0.0, 2.329493, 8.199109], [0.0, 2.329493, 10.819109], [2.0174, 1.164746, 12.018218], [0.0, 0.0, 13.217328]]}, "relaxed": {"symbols": ["Se", "In", "Se", "In", "Se"], "cell": [[4.032916, 0.0, 0.0], [-2.016458, 3.492607, 0.0], [0.0, 0.0, 20.744168]], "positions": [[0.0, 0.0, 7.0], [-0.0, 2.328405, 8.237844], [-0.0, 2.328405, 10.748834], [2.016458, 1.164202, 12.42927], [0.0, 0.0, 13.744168]]}}, "second": {"name": "ZrS3", "formula": "ZrS3", "structure_type": "chains of trigonal prisms, like ZrSe₃", "edges_against_the_facing_vacuum_eV": {"r2SCAN": {"valence": -6.283, "conduction": -4.78}, "HSE06": {"valence": -6.617, "conduction": -4.6}, "HSE06_with_spin_orbit_shift": {"valence": -6.613, "conduction": -4.6}}, "edges_in_this_cell's_zone": ["0.24 Å⁻¹ from Γ", "Γ"], "gap_eV": 2.013, "least_direct_gap_eV": 2.033, "vacuum_rise_from_far_to_facing_side_eV": -0.0, "before_relaxing": {"symbols": ["Zr", "Zr", "S", "S", "S", "S", "S", "S"], "cell": [[3.676942, 0.0, 0.0], [0.0, 5.219255, 0.0], [0.0, 0.0, 19.914611]], "positions": [[2.757707, 0.743109, 11.330891], [0.919236, 3.323566, 8.58372], [0.919236, 4.903999, 12.865038], [0.919236, 0.728393, 9.471279], [2.757707, 3.338282, 10.443332], [0.919236, 1.761316, 12.914611], [2.757707, 2.305359, 7.0], [2.757707, 4.381931, 7.049573]]}, "relaxed": {"symbols": ["Zr", "Zr", "S", "S", "S", "S", "S", "S"], "cell": [[3.635424, 0.0, 0.0], [0.0, 5.155382, 0.0], [0.0, 0.0, 19.916545]], "positions": [[2.726569, 0.718008, 11.340712], [0.908857, 3.298899, 8.575833], [0.908857, 4.837023, 12.907882], [0.908857, 0.720564, 9.472277], [2.726569, 3.296344, 10.444268], [0.908857, 1.74495, 12.916545], [2.726569, 2.271957, 7.0], [2.726569, 4.335267, 7.008663]]}}, "alignment": "type II, with electrons in In₂Se₃-oct and holes in ZrS₃, 1.26 eV apart", "barriers_from_first_into_second_eV": {"electron": 0.751, "hole": -0.241}, "stack": {"principal_strains": [[0.0076, -0.023], [0.0248, -0.0074]], "spacing_A": 3.414, "rigid_binding_meV_per_A2": 14.24, "rise_of_second_sheet_by_the_dipole_eV": -0.079, "before_relaxing": {"symbols": ["Se", "In", "Se", "In", "Se", "Se", "In", "Se", "In", "Se", "Se", "In", "Se", "In", "Se", "Se", "In", "Se", "In", "Se", "Se", "In", "Se", "In", "Se", "Se", "In", "Se", "In", "Se", "Se", "In", "Se", "In", "Se", "Se", "In", "Se", "In", "Se", "Se", "In", "Se", "In", "Se", "Se", "In", "Se", "In", "Se", "Se", "In", "Se", "In", "Se", "Zr", "Zr", "S", "S", "S", "S", "S", "S", "Zr", "Zr", "S", "S", "S", "S", "S", "S", "Zr", "Zr", "S", "S", "S", "S", "S", "S", "Zr", "Zr", "S", "S", "S", "S", "S", "S", "Zr", "Zr", "S", "S", "S", "S", "S", "S", "Zr", "Zr", "S", "S", "S", "S", "S", "S", "Zr", "Zr", "S", "S", "S", "S", "S", "S", "Zr", "Zr", "S", "S", "S", "S", "S", "S"], "cell": [[10.491967, 0.0, 0.0], [0.387543, 14.536124, 0.0], [0.0, 0.0, 29.999713]], "positions": [[7.947602, 11.893193, 7.0], [7.253007, 9.690749, 8.237844], [7.253007, 9.690749, 10.748834], [5.71029, 11.452704, 12.42927], [7.947602, 11.893193, 13.744168], [8.795724, 7.928795, 7.0], [8.101128, 5.726352, 8.237844], [8.101128, 5.726352, 10.748834], [6.558411, 7.488307, 12.42927], [8.795724, 7.928795, 13.744168], [9.643845, 3.964398, 7.0], [8.94925, 1.761954, 8.237844], [8.94925, 1.761954, 10.748834], [7.406533, 3.523909, 12.42927], [9.643845, 3.964398, 13.744168], [4.167573, 13.214658, 7.0], [3.472977, 11.012215, 8.237844], [3.472977, 11.012215, 10.748834], [1.930261, 12.77417, 12.42927], [4.167573, 13.214658, 13.744168], [5.015694, 9.250261, 7.0], [4.321099, 7.047817, 8.237844], [4.321099, 7.047817, 10.748834], [2.778382, 8.809773, 12.42927], [5.015694, 9.250261, 13.744168], [5.863816, 5.285863, 7.0], [5.16922, 3.08342, 8.237844], [5.16922, 3.08342, 10.748834], [3.626503, 4.845375, 12.42927], [5.863816, 5.285863, 13.744168], [6.711937, 1.321466, 7.0], [6.404885, 13.655147, 8.237844], [6.404885, 13.655147, 10.748834], [4.474625, 0.880978, 12.42927], [6.711937, 1.321466, 13.744168], [1.235665, 10.571727, 7.0], [0.541069, 8.369283, 8.237844], [0.541069, 8.369283, 10.748834], [9.490319, 10.131238, 12.42927], [1.235665, 10.571727, 13.744168], [2.083786, 6.607329, 7.0], [1.389191, 4.404886, 8.237844], [1.389191, 4.404886, 10.748834], [10.338441, 6.166841, 12.42927], [2.083786, 6.607329, 13.744168], [2.931908, 2.642932, 7.0], [2.237312, 0.440488, 8.237844], [2.237312, 0.440488, 10.748834], [0.694596, 2.202443, 12.42927], [2.931908, 2.642932, 13.744168], [0.0, 0.0, 7.0], [10.184915, 12.333681, 8.237844], [10.184915, 12.333681, 10.748834], [8.642198, 14.095636, 12.42927], [0.0, 0.0, 13.744168], [1.25862, 8.346569, 18.659001], [3.93331, 10.163584, 21.42388], [5.498466, 10.163584, 17.091831], [1.309663, 10.163584, 20.527436], [3.882268, 8.346569, 19.555445], [2.352052, 10.163584, 17.083168], [2.839878, 8.346569, 22.999713], [4.939449, 8.346569, 22.99105], [6.504603, 8.346569, 18.659001], [9.179294, 10.163584, 21.42388], [10.744449, 10.163584, 17.091831], [6.555647, 10.163584, 20.527436], [9.128251, 8.346569, 19.555445], [7.598035, 10.163584, 17.083168], [8.085861, 8.346569, 22.999713], [10.185432, 8.346569, 22.99105], [1.161734, 4.712538, 18.659001], [3.836425, 6.529553, 21.42388], [5.40158, 6.529553, 17.091831], [1.212778, 6.529553, 20.527436], [3.785382, 4.712538, 19.555445], [2.255166, 6.529553, 17.083168], [2.742992, 4.712538, 22.999713], [4.842563, 4.712538, 22.99105], [6.407717, 4.712538, 18.659001], [9.082408, 6.529553, 21.42388], [10.647563, 6.529553, 17.091831], [6.458761, 6.529553, 20.527436], [9.031365, 4.712538, 19.555445], [7.50115, 6.529553, 17.083168], [7.988975, 4.712538, 22.999713], [10.088546, 4.712538, 22.99105], [1.064848, 1.078507, 18.659001], [3.739539, 2.895522, 21.42388], [5.304694, 2.895522, 17.091831], [1.115892, 2.895522, 20.527436], [3.688496, 1.078507, 19.555445], [2.15828, 2.895522, 17.083168], [2.646106, 1.078507, 22.999713], [4.745677, 1.078507, 22.99105], [6.310831, 1.078507, 18.659001], [8.985522, 2.895522, 21.42388], [10.550677, 2.895522, 17.091831], [6.361875, 2.895522, 20.527436], [8.934479, 1.078507, 19.555445], [7.404264, 2.895522, 17.083168], [7.892089, 1.078507, 22.999713], [9.99166, 1.078507, 22.99105], [1.355505, 11.9806, 18.659001], [4.030196, 13.797615, 21.42388], [5.595351, 13.797615, 17.091831], [1.406549, 13.797615, 20.527436], [3.979153, 11.9806, 19.555445], [2.448938, 13.797615, 17.083168], [2.936764, 11.9806, 22.999713], [5.036335, 11.9806, 22.99105], [6.601489, 11.9806, 18.659001], [9.27618, 13.797615, 21.42388], [10.841335, 13.797615, 17.091831], [6.652533, 13.797615, 20.527436], [9.225137, 11.9806, 19.555445], [7.694921, 13.797615, 17.083168], [8.182747, 11.9806, 22.999713], [10.282318, 11.9806, 22.99105]]}, "relaxed": {"symbols": ["Se", "In", "Se", "In", "Se", "Se", "In", "Se", "In", "Se", "Se", "In", "Se", "In", "Se", "Se", "In", "Se", "In", "Se", "Se", "In", "Se", "In", "Se", "Se", "In", "Se", "In", "Se", "Se", "In", "Se", "In", "Se", "Se", "In", "Se", "In", "Se", "Se", "In", "Se", "In", "Se", "Se", "In", "Se", "In", "Se", "Se", "In", "Se", "In", "Se", "Zr", "Zr", "S", "S", "S", "S", "S", "S", "Zr", "Zr", "S", "S", "S", "S", "S", "S", "Zr", "Zr", "S", "S", "S", "S", "S", "S", "Zr", "Zr", "S", "S", "S", "S", "S", "S", "Zr", "Zr", "S", "S", "S", "S", "S", "S", "Zr", "Zr", "S", "S", "S", "S", "S", "S", "Zr", "Zr", "S", "S", "S", "S", "S", "S", "Zr", "Zr", "S", "S", "S", "S", "S", "S"], "cell": [[10.491967, 0.0, 0.0], [0.387543, 14.536124, 0.0], [0.0, 0.0, 30.076723]], "positions": [[7.938833, 11.896485, 7.001094], [7.271844, 9.686327, 8.261516], [7.242267, 9.693457, 10.772758], [5.702676, 11.451383, 12.463214], [7.958253, 11.89206, 13.801178], [8.784129, 7.934733, 7.002295], [8.117637, 5.722165, 8.256759], [8.088815, 5.728195, 10.769023], [6.553635, 7.486434, 12.466823], [8.808341, 7.931141, 13.804647], [9.63032, 3.967523, 7.001692], [8.963631, 1.754336, 8.261201], [8.936521, 1.765389, 10.771462], [7.394343, 3.523589, 12.462716], [9.650121, 3.970273, 13.791366], [4.157108, 13.217945, 7.003562], [3.492948, 11.003867, 8.259427], [3.465762, 11.015352, 10.767179], [1.923482, 12.786784, 12.451537], [4.177767, 13.200142, 13.789638], [5.007204, 9.253289, 7.001601], [4.338941, 7.04198, 8.25787], [4.314099, 7.050169, 10.766666], [2.771779, 8.815199, 12.448084], [5.02633, 9.233181, 13.788549], [5.852796, 5.290853, 7.000261], [5.187402, 3.079465, 8.258573], [5.160163, 3.085579, 10.766903], [3.619379, 4.847749, 12.451125], [5.875083, 5.271131, 13.792946], [6.699828, 1.32543, 7.002679], [6.422917, 13.646566, 8.258569], [6.39513, 13.658089, 10.769668], [4.466207, 0.878748, 12.460844], [6.719032, 1.312906, 13.798263], [1.224949, 10.578122, 7.003796], [0.558076, 8.363345, 8.259456], [0.52918, 8.373203, 10.767428], [9.474955, 10.136914, 12.466392], [1.248794, 10.57454, 13.770036], [2.072533, 6.61017, 7.003806], [1.404359, 4.393713, 8.256504], [1.37875, 4.407434, 10.764996], [10.318642, 6.175168, 12.457194], [2.092118, 6.604203, 13.767209], [2.923226, 2.645549, 7.000739], [2.253629, 0.43333, 8.259015], [2.227042, 0.445795, 10.765543], [0.682013, 2.216128, 12.454969], [2.947601, 2.635232, 13.777308], [-0.011507, 0.006596, 7.0], [10.202567, 12.331389, 8.260219], [10.172507, 12.336924, 10.770159], [8.628924, 14.098435, 12.462717], [0.01351, 0.008159, 13.778627], [1.25237, 8.344137, 18.775094], [3.935782, 10.164278, 21.50199], [5.515736, 10.207337, 17.219411], [1.310541, 10.162216, 20.638503], [3.881984, 8.348095, 19.641672], [2.334249, 10.132583, 17.197983], [2.857982, 8.370998, 23.076525], [4.921976, 8.321447, 23.074689], [6.504621, 8.34736, 18.768308], [9.181013, 10.163721, 21.502349], [10.763746, 10.18569, 17.2074], [6.558132, 10.164041, 20.633518], [9.126698, 8.346601, 19.638841], [7.577766, 10.131232, 17.186541], [8.102724, 8.371141, 23.076214], [10.166803, 8.321204, 23.075765], [1.148292, 4.710223, 18.778582], [3.839395, 6.529968, 21.501593], [5.417078, 6.567362, 17.197801], [1.208521, 6.528565, 20.640354], [3.784494, 4.71261, 19.641537], [2.251166, 6.500757, 17.247305], [2.761232, 4.736964, 23.076182], [4.825312, 4.687164, 23.074705], [6.402175, 4.714307, 18.762704], [9.08455, 6.529922, 21.502561], [10.681853, 6.550312, 17.173572], [6.459985, 6.528936, 20.63162], [9.027657, 4.713981, 19.638599], [7.479649, 6.499279, 17.188051], [8.005775, 4.736951, 23.076058], [10.069817, 4.687208, 23.075464], [1.063854, 1.073343, 18.776425], [3.742491, 2.89579, 21.501489], [5.327585, 2.92052, 17.178905], [1.113992, 2.893048, 20.639669], [3.68955, 1.078727, 19.639044], [2.144941, 2.879227, 17.230491], [2.664094, 1.103043, 23.076438], [4.728163, 1.053518, 23.07507], [6.311392, 1.081582, 18.761949], [8.987543, 2.895882, 21.501709], [10.574939, 2.902151, 17.19524], [6.362325, 2.896405, 20.628962], [8.93303, 1.079873, 19.640511], [7.39099, 2.877794, 17.191381], [7.909016, 1.103041, 23.075783], [9.973003, 1.053209, 23.07514], [1.362196, 11.974942, 18.772496], [4.032427, 13.79811, 21.501864], [5.620486, 13.827217, 17.19371], [1.409699, 13.794409, 20.638011], [3.981117, 11.982417, 19.63943], [2.419058, 13.779294, 17.178096], [2.954715, 12.005109, 23.076723], [5.018834, 11.955085, 23.074931], [6.609763, 11.983446, 18.768574], [9.277973, 13.797872, 21.50136], [10.848819, 13.806544, 17.236642], [6.653497, 13.800045, 20.630895], [9.22648, 11.980408, 19.640827], [7.683429, 13.778865, 17.189888], [8.199717, 12.005316, 23.075943], [10.263747, 11.95542, 23.075328]]}}, "notes_on_the_results": {"warnings": ["One barrier is too near zero for this method to settle the type of alignment."]}, "run_times": ["r²SCAN+rVV10 relaxation of a free sheet in VASP, on 8×8 k-points (5 atoms): 721 s on 16 vCPUs (AMD EPYC).", "r²SCAN and HSE06 bands of a free sheet in VASP, on 12×12 k-points (5 atoms): 525 s on 16 vCPUs (Intel Xeon).", "r²SCAN bands of a free sheet with spin–orbit coupling in VASP, on 24×24 k-points (5 atoms): 746 s on 16 vCPUs (AMD EPYC).", "r²SCAN+rVV10 relaxation of a free sheet in VASP, on 9×6 k-points (8 atoms): 1,529 s on 16 vCPUs (AMD EPYC).", "r²SCAN and HSE06 bands of a free sheet in VASP, on 14×10 k-points (8 atoms): 818 s on 60 vCPUs (Intel Xeon).", "r²SCAN bands of a free sheet with spin–orbit coupling in VASP, on 14×10 k-points (8 atoms): 204 s on 60 vCPUs (Intel Xeon).", "r²SCAN+rVV10 search for the stack's spacing in VASP, on 2×2 k-points (119 atoms): 3,986 s on 60 vCPUs (AMD EPYC).", "r²SCAN+rVV10 relaxation of the stack in VASP, on 2×2 k-points (119 atoms): 4,356 s on 60 vCPUs (AMD EPYC).", "r²SCAN+rVV10 energy and dipole of the stack in VASP, on 2×2 k-points (119 atoms): 995 s on 60 vCPUs (Intel Xeon).", "r²SCAN+rVV10 energy and dipole of the stack's lower sheet in VASP, on 2×2 k-points (55 atoms): 532 s on 60 vCPUs (Intel Xeon).", "r²SCAN+rVV10 energy and dipole of the stack's upper sheet in VASP, on 2×2 k-points (64 atoms): 935 s on 60 vCPUs (Intel Xeon)."]}